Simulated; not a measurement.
{"formula": "ScPO4", "space_group": "I4_1/amd", "property": "the optical frequencies, with the atoms that move in each", "method": {"name": "lattice dynamics at Γ, starting from the crystal as relaxed in MS2", "program": "VASP 6.6.1", "run_in": "MS2", "as_run": ["VASP calculated the vibrations at Γ from displacements in MS2, for the relaxed crystal."], "in_general": "The harmonic frequencies at the zone centre of the primitive cell are calculated in the ground state's own method and magnetic order, for a metal or an insulator. They leave out the longitudinal shift, anharmonicity and the rest of the zone, so they can't show that a crystal is stable. Against 15 or more crystals' measurements, r²SCAN's and HSE06's highest frequency was typically 2 or 3% off, more if soft. Our DFT code gives the force constants, or VASP the forces on displaced atoms, from which our own scripts take them. The scripts impose the crystal's symmetry and the acoustic sum rule, and find the modes."}, "notes": ["VASP calculated the vibrations at Γ from displacements in MS2, for the relaxed crystal."], "structure": {"origin_choice": 2, "cell": {"a": 6.6, "c": 5.778}, "sites": [["Sc", "4a", 0, 0.75, 0.125], ["P", "4b", 0, 0.25, 0.375], ["O", "16h", 0, 0.0703, 0.2058]], "relaxed_in": "MS2", "starting_structure": "a measured one from the Crystallography Open Database"}, "values": {"lowest_optical_vibration_at_Γ_in_cm⁻¹": 120, "highest_vibration_at_Γ_without_the_longitudinal_shift_in_cm⁻¹": 1077}, "notes_on_the_results": {"notes": ["Optical vibrations at Γ in cm⁻¹, each with the element that has the largest share of its kinetic energy: 120 (100% O), 181 (×2, 86% O), 233 (×2, 51% Sc), 242 (84% Sc), 256 (100% O), 271 (×2, 64% Sc), 313 (100% O), 321 (×2, 46% O), 332 (60% Sc), 346 (61% O), 354 (×2, 95% O), 422 (100% O), 471 (100% O), 494 (×2, 70% O), 559 (100% O), 579 (×2, 76% O), 637 (59% O), 657 (69% O), 985 (×2, 59% O), 992 (100% O), 1010 (100% O), 1031 (×2, 60% O), 1070 (56% O), 1077 (63% O). In a polar crystal these are the transverse frequencies.", "Each element's frequency in cm⁻¹, if one of its atoms moved in every primitive cell, all in step, with the other atoms held, as a root mean square over sites and directions: Sc 279, P 730 and O 601. The root mean square of all the frequencies at Γ, with the three acoustic ones as zero, is 585 cm⁻¹."]}, "run_times": {"this_calculation": ["VASP, MS2 forces in one displaced cell for Γ phonons, 8 runs (12 atoms, 72 k-points): 55 to 94 s each on 16 vCPUs, summing to 10 min."]}}